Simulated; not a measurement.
{"formula": "Ga2GeO5", "space_group": "Cmcm", "property": "Seebeck coefficient against doping and temperature", "of": {"carriers": "holes"}, "method": {"name": "Boltzmann equation at a constant relaxation time, on HSE06's bands with spin–orbit coupling, as our own script fitted them to its levels and r²SCAN's", "program": "The DFT code and BoltzTraP2 26.3.1", "known_error": "In our only tests with gaps over 1 eV in r²SCAN, on three oxides and TiCoSb, whose gaps reach 2.2 eV, it fell short of all 14 measured coefficients, typically by a third. Our checks add no k-points between the lines that a note describes, so a value can occasionally be off by several times what they show, above all where many bands cross near an edge, as in a supercell."}, "notes": ["Each mass is that of one parabolic band with as many holes and the same conductivity or Seebeck coefficient.", "The values without an axis are for grains of all orientations side by side.", "While one sign of carrier conducts, the coefficient depends on how the relaxation time changes with energy, and not on its length. The second set of values has scattering in proportion to the density of states, which in doped crystals missed measurements by more, nearly always falling short, and sometimes had the wrong sign.", "Doping only moves the Fermi level in the static crystal's bands, which is crude at 10²¹ per cm³. Phonon drag and polarons are left out, and whether the crystal can be so doped or so heated isn't calculated.", "The remaining notes are on the crystal's structure and ground state.", "The gap in r²SCAN is typically 20 to 30% too narrow, by our tests."], "caution": "Some of these results are doubtful; see the notes after them.", "structure": {"cell": {"a": 3.65, "b": 9.767, "c": 9.594}, "sites": [["Ga", "8f", 0, 0.133, 0.0678], ["Ge", "4c", 0, 0.8149, 0.25], ["O", "4c", 0, 0.2566, 0.25], ["O", "8f", 0, 0.0549, 0.6157], ["O", "8f", 0, 0.3112, 0.589]], "relaxed_in": "r²SCAN", "starting_structure": "a calculated one from the Alexandria database"}, "values": {"net_doping_per_cm3": [1e+18, 1e+19, 1e+20, 1e+21], "seebeck_coefficient_microvolt_per_K": {"300 K": [652, 454, 259, 99], "600 K": [749, 551, 354, 173], "900 K": [807, 609, 411, 221]}, "seebeck_coefficient_with_scattering_by_density_of_states_microvolt_per_K": {"300 K": [611, 413, 216, 45], "600 K": [687, 489, 291, 107], "900 K": [740, 542, 344, 153]}, "seebeck_coefficient_by_axis_microvolt_per_K": {"a": {"300 K": [657, 459, 264, 104], "600 K": [750, 551, 354, 169], "900 K": [797, 599, 401, 207]}, "b": {"300 K": [680, 482, 286, 128], "600 K": [800, 602, 406, 225], "900 K": [864, 666, 468, 276]}, "c": {"300 K": [637, 439, 243, 75], "600 K": [723, 525, 328, 147], "900 K": [786, 588, 391, 204]}}, "conductivity_over_relaxation_time_1e18_per_ohm_m_s": {"300 K": [0.019, 0.19, 1.9, 16], "600 K": [0.015, 0.15, 1.5, 13], "900 K": [0.012, 0.12, 1.2, 11]}, "conductivity_over_relaxation_time_by_axis_1e18_per_ohm_m_s": {"a": {"300 K": [0.03, 0.3, 3.0, 26], "600 K": [0.025, 0.25, 2.4, 22], "900 K": [0.019, 0.19, 1.9, 17]}, "b": {"300 K": [0.0062, 0.062, 0.63, 6.4], "600 K": [0.0067, 0.067, 0.67, 6.9], "900 K": [0.0069, 0.069, 0.69, 6.9]}, "c": {"300 K": [0.021, 0.21, 2.0, 14], "600 K": [0.014, 0.14, 1.3, 11], "900 K": [0.0097, 0.097, 0.96, 8.3]}}, "fermi_level_below_the_valence_band_top_eV": {"300 K": [-0.14, -0.08, -0.01, 0.08], "600 K": [-0.33, -0.21, -0.09, 0.05], "900 K": [-0.56, -0.38, -0.2, 0.0]}, "conductivity_mass_in_electron_masses": {"300 K": [1.5, 1.5, 1.5, 1.8], "600 K": [1.9, 1.9, 1.9, 2.1], "900 K": [2.4, 2.4, 2.4, 2.6]}, "seebeck_mass_in_electron_masses": {"300 K": [3.4, 3.4, 3.4, 3.5], "600 K": [3.6, 3.6, 3.6, 3.8], "900 K": [3.8, 3.8, 3.8, 3.8]}, "highest_power_factor_over_relaxation_time_1e10_W_per_m_K2_s": {"300 K": 16, "600 K": 40, "900 K": 53}, "doping_at_that_power_factor_per_cm3": {"300 K": 4e+20, "600 K": 1e+21, "900 K": 1e+21}, "seebeck_coefficient_at_that_power_factor_microvolt_per_K": {"300 K": 152, "600 K": 173, "900 K": 221}, "gap_of_these_bands_eV": 4.55}, "ground_state": {"method": "r²SCAN", "program": "dft", "energy_above_hull_meV_per_atom": 56, "magnetic_order": "none"}, "notes_on_the_results": {"notes": ["The bands are r²SCAN's, corrected by a fit to HSE06's own levels at 53 k-points. Near the edges the fit misses a point that is left out of it by about 8 meV, on average.", "The bands have a gap of 4.55 eV, against a gap of 3.45 eV in r²SCAN with spin–orbit coupling.", "Within 0.3 eV of their top, the valence bands have maxima at a point near k = (0.45, 0.79, 0) (2 valleys), at a point near k = (0.28, 0, 0) (2 valleys, 0.18 eV lower), at a point near k = (0, 0.17, 0) (2 valleys, 0.18 eV lower), at the zone-boundary point k = (0, 0, 0.5) (one valley, 0.24 eV lower) and further off at other points. Here k is in the reciprocal axes of the conventional cell. Valleys with a barrier of under 15 meV between them count as one. Where two bands cross, the interpolation can make the crossing look like a valley.", "The sums count the calculated bands' states within 1.2 eV of the band edges, with BoltzTraP2's limit on the Fermi function's argument (fd._FD_XMAX) set to 60. For the second set, our script finds the mean squared velocity at each energy in bins of 0.005 meV, on up to eight randomly shifted k-meshes.", "BoltzTraP2 interpolated the bands from 630 k-points that symmetry leaves distinct, and misses further points near the edges by about 1 meV. The crystal's lattice planes lie up to 9.6 Å apart, so each k-point near a band edge was put on a line of 12 across the zone, at right angles to those planes. As a check, the sums were repeated with lines of half as many, and with a Fourier series that is smoother from one line to the next, each time with other random shifts. That changes the given tables of Seebeck coefficients and conductivities by 2% or less, with a coefficient's size taken as at least 86 μV/K and at most 500.", "The highest power factor is sought among the dopings of 10¹⁷ to 10²¹ per cm³ that give the coefficient the carriers' own sign, and leave the Fermi level within 0.5 eV of the gap. At 600 and 900 K it is still rising at one of those limits."]}, "run_times": {"this_property": ["r²SCAN+SOC single point with band energies, 6 runs (16 atoms, 81 k-points): from 13 s (bands at 11 k-points) to 27 s (bands at 70 k-points) on 16 vCPUs (Intel Xeon), summing to 2.2 min.", "Gaussian-process model of a hybrid's correction to the bands, 4 runs: 1 to 3 s each on 4 vCPUs (AMD EPYC), summing to 9 s.", "HSE06+SOC single point with band energies, 3 runs (16 atoms, 24 k-points, light settings): from 57 s (bands at 12 k-points) to 2.1 min (bands at 18 k-points) on 16 vCPUs (Intel Xeon), summing to 5.0 min.", "r²SCAN+SOC single point with band energies, 4 runs (16 atoms, 81 k-points): from 51 s to 2.1 min (both of those: bands at 101 k-points) on 16 vCPUs (Intel Xeon), summing to 4.7 min.", "BoltzTraP2, band interpolation and Boltzmann transport, 3 runs (16 atoms, 13 bands): from 21 s (396 irreducible k-points) to 23 s (630 irreducible k-points) on 4 vCPUs (AMD EPYC), summing to 65 s.", "BoltzTraP2, band interpolation and search for valleys (16 atoms, 13 bands, 231 irreducible k-points): 4 s on 4 vCPUs (AMD EPYC).", "Together these used 3.3 vCPU-hours."]}}